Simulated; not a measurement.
{"formula": "NaNiRhCl6", "space_group": "P-31c", "property": "magnetic ordering temperature, exchange couplings and magnons", "method": {"name": "r²SCAN+U (U = 2.4 eV on Ni) fit to collinear orders' energies, with a classical Monte Carlo", "program": "The DFT code and UppASD 6.0.2", "known_error": "On oxides and fluorides with a U it was mostly too low, and came within a quarter of the measured ordering temperature for 7 of 9 in our first test but only 1 of 11 in a second, where it gave 0.1 to 2 times the measured one, and it was far too high for a ferromagnetic iodide."}, "notes": ["These values belong to the calculated collinear order, which may well not be the real one, and another order would have others.", "The couplings are from the energies of collinear orders, with the relaxed crystal held. 10 runs were made, in cells of up to 36 atoms. The k-meshes have 12 to 32 points.", "The model leaves out anisotropy, which can hold a collinear order against a small gain.", "The Curie–Weiss temperature is much rougher than an ordering temperature, and can have the wrong sign where couplings compete.", "A coupling's neighbours are the number of such pairs that an atom of its first site has, on average.", "With the same couplings, quantum spins S would have mean-field and Curie–Weiss temperatures (S + 1)/S times as large as these classical ones.", "With a U the couplings and magnons may still be too strong. Classical spins order too low, which can hide that in the temperature.", "The remaining notes are on the crystal's structure and ground state.", "In our tests on five chlorides and bromides, the gap in r²SCAN with a U was up to 1.5 eV too narrow.", "r²SCAN+U can choose the wrong magnetic order, or give one to a crystal that really has none."], "caution": "Some of these results are doubtful; see the notes after them.", "values": {"curie_temperature_K": null, "mean_field_temperature_K": null, "curie_weiss_temperature_K": 0.37, "model_keeps_the_order": false, "magnon_bandwidth_meV": null, "mean_spins_with_what_they_induce_μB": {"Ni": 2.0}, "chief_couplings": [{"pair": "Ni–Ni", "distance_Å": 6.15, "neighbours": 6, "J_meV": 0.03}, {"pair": "Ni–Ni", "distance_Å": 7.07, "neighbours": 6, "J_meV": -0.01}, {"pair": "Ni–Ni", "distance_Å": 9.37, "neighbours": 6, "J_meV": 0.0}]}, "structure": {"cell": {"a": 6.145, "c": 12.241}, "sites": [["Na", "2b", 0, 0, 0], ["Ni", "2c", "1/3", "2/3", 0.25], ["Rh", "2d", "2/3", "1/3", 0.25], ["Cl", "12i", 0.0076, 0.3645, 0.6408]], "relaxed_in": "r²SCAN+U (U = 2.4 eV on Ni)", "starting_structure": "a calculated one from the Alexandria database"}, "ground_state": {"method": "r²SCAN+U", "program": "dft", "energy_above_hull_meV_per_atom": 13, "magnetic_order": "ferromagnetic", "kind_of_order_is_decided_in_this_method": false}, "notes_on_the_results": {"notes": ["They are fitted to E = −Σ J e·e over pairs of unit vectors, so a positive J favours parallel spins. There are 3 couplings, out to 9.4 Å, which take in those of longer bonds. The fit misses the energies by 0.00 meV per spin, where those energies span 0.15 meV per spin. One of the orders lies 0.06 meV per spin below the calculated order.", "All of one atom's couplings add up to: Ni +0.10 meV.", "Cooled in UppASD, the model ends in another collinear order, 0.07 meV per spin below this order. That gain is 57.6% of the cooled state's energy. In that state the Ni–Ni pairs at 7.07 Å that are parallel in this order have a mean cosine of −1.00, and the Ni–Ni pairs at 9.37 Å that are parallel in this order have a mean cosine of −1.00.", "In a classical Monte Carlo (UppASD) the cooled state orders at 0.67 K, against 0.87 K in mean field. Since that state isn't the collinear order that was calculated, neither of its temperatures is given as a value.", "The remaining notes are on the crystal's structure and ground state.", "The magnetic order is undecided, since the lowest states are too close to rank with confidence."]}, "run_times": {"this_property": ["r²SCAN+U single point, 2 runs (18 atoms, 32 k-points, spin-polarised): 24 to 30 s each on 4 vCPUs (Intel Xeon).", "r²SCAN+U single point, 8 runs (36 atoms, spin-polarised): from 12 s to 26 s (both of those: 12 k-points) on 16 vCPUs (Intel Xeon), summing to 2.7 min.", "UppASD, classical Heisenberg Monte Carlo temperature scan with the model's ground state (2 spins and 18 couplings per cell, supercells of some thousands of spins): 32 s on 16 vCPUs (AMD EPYC).", "Together these used 55 vCPU-minutes."]}}